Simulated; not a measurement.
{"formula": "SrTiO3", "space_group": "Pm-3m", "property": "a dopant's or impurity's charge states, levels and formation energy", "of": {"defect": "interstitial H"}, "series": ["Guests between the atoms in SrTiO3 (Pm-3m)", "H between the atoms in different crystals"], "results": {"r²SCAN": {"method": {"name": "r²SCAN supercell at one k-point, searched from several starting structures in PBEsol, corrected for its size, and set against HSE06's band edges, with the energies of the states that are stable or nearly so from a larger supercell of 130 atoms", "program": "VASP 6.6.1 for the supercells and the alignment of the band edges, and our DFT code for the host's permittivities, gap in HSE06 and competing phases, with our own scripts for the search, the relaxations and the size correction", "known_error": "As it's run here, 10 levels of interstitial hydrogen were 0.07 eV from measured ones on average, or 25% of their mean depth, and mostly too deep. The tests of the method as it's run here weren't blind: the calculation, and our rules for which values count, were refined after results on those cases had been seen, though nothing was fitted to them. With earlier builds and no larger supercell, a blind test passed our mark on hydrogen in eight semiconductors, whose depths were 0.07 eV from measured ones on average (17% of the mean depth). In wide gaps hydrogen came out deep where a shallow state is also seen. Formation energies were checked only for 8 interstitial 3d metals in Si, and were 0.43 eV (16%) from measured ones on average, and mostly too low.", "formation_energies": "They are VASP's, all lowered by 0.04 eV, which is our DFT code's difference from it on single points at a charge of +1, each with its own elements. That is because VASP's PAW files here are lighter."}, "values": {"host_band_gap_in_HSE06_eV": 3.33, "stable_charges": [1, 0], "transition_levels": [{"charges": "+1/0", "rests_on": "a hydrogen-like model with r²SCAN's band mass", "above_valence_band_eV": 3.33, "below_conduction_band_eV": 0.0, "kind": "shallow donor"}], "formation_energy_with_fermi_level_at_valence_band_top_eV": {"+1": -1.34, "0": 1.99}, "formation_energy_with_fermi_level_in_mid_gap_eV": 0.32, "growth_for_these_energies": {"favours_the_defect": "most", "chemical_potentials_from_elements_at_0_K_eV": {"H": -0.71}, "in_equilibrium_with": ["H₂ gas at 1000 K and 1 bar"]}}, "bader_charges": {"method": "Bader's partition of r²SCAN's density in our DFT code, on VASP's structures and spins, in units of e. They are usually much smaller than formal charges.", "by_the_cell's_charge": {"+1": {"guest": 0.54, "nearest_neighbours": [{"element": "O", "count": 1, "mean_charge": -1.31, "in_the_perfect_crystal": -1.32}]}}}, "second_code": {"method": "Our DFT code repeated the stable states in r²SCAN as single points on VASP's structures and spins, with its own PAW files and its own energies of the elements. It then searched each for a lower electronic state, with the spin free and the atoms held. The structures, the band edges, any change in a larger supercell and any hydrogen-like estimate are taken from the first calculation, so those aren't checked.", "formation_energy_from_the_elements_in_mid_gap": {"VASP_eV": -0.35, "dft_eV": -0.39, "difference_as_percent": -10.6}, "search_by_charge": {"+1": "It found no state more than 0.05 eV lower."}}}, "HSE06": {"method": {"name": "HSE06 supercell at one k-point, with the atoms relaxed from where r²SCAN left them after a search in PBEsol, and corrected for its size, with r²SCAN's changes of energy in a larger supercell of 130 atoms", "program": "Our DFT code, after the semilocal runs in VASP 6.6.1, with our own scripts for the search, the relaxations and the size correction", "known_error": "As it's run here, 10 levels of interstitial hydrogen were 0.06 eV from measured ones on average, or 23% of their mean depth. The tests of the method as it's run here weren't blind: the calculation, and our rules for which values count, were refined after results on those cases had been seen, though nothing was fitted to them. With an earlier build of VASP, no larger supercell and the atoms held, a blind test passed our mark on hydrogen in eight semiconductors, whose depths were 0.09 eV from measured ones on average (20% of the mean depth). In wide gaps hydrogen came out deep where a shallow state is also seen."}, "values": {"host_band_gap_eV": 3.33, "stable_charges": [1, 0], "transition_levels": [{"charges": "+1/0", "rests_on": "a hydrogen-like model with r²SCAN's band mass", "above_valence_band_eV": 3.33, "below_conduction_band_eV": 0.0, "kind": "shallow donor"}]}}, "DD-RSH-CAM": {"method": {"name": "DD-RSH-CAM supercell at one k-point, with the atoms relaxed from where r²SCAN left them after a search in PBEsol, and corrected for its size, with r²SCAN's changes of energy in a larger supercell of 130 atoms", "program": "Our DFT code, after the semilocal runs in VASP 6.6.1, with our own scripts for the search, the relaxations and the size correction", "known_error": "As it's run here, 10 levels of interstitial hydrogen were 0.18 eV from measured ones on average, or 67% of their mean depth, and mostly too deep. We count that as a miss. The tests of the method as it's run here weren't blind: the calculation, and our rules for which values count, were refined after results on those cases had been seen, though nothing was fitted to them. With an earlier build of VASP, no larger supercell and the atoms held, a blind test passed our mark on hydrogen in eight semiconductors, whose depths were 0.13 eV from measured ones on average (29% of the mean depth). In wide gaps hydrogen came out deep where a shallow state is also seen."}, "values": {"host_band_gap_eV": 4.27, "stable_charges": [1, 0], "transition_levels": [{"charges": "+1/0", "above_valence_band_eV": 3.93, "below_conduction_band_eV": 0.33}], "capture_of_a_carrier": {"charge_before": 0, "captures": "hole", "zero_phonon_line_eV": 3.93, "relaxation_energy_eV": 0.73, "mean_phonon_energy_meV": 95, "huang_rhys_factor": 7.8, "classical_barrier_to_nonradiative_capture_eV": 3.48, "emission_peak_if_radiative_eV": 3.2, "emission_width_at_300_K_eV": 0.64}}}}, "agreement": "The functionals r²SCAN, HSE06 and DD-RSH-CAM agree that this defect can turn positive (a donor level), and that it is stable at a charge of +1 and 0. A level counts here however deep it is, and needn't dope the crystal. The one level that can be compared is (+1/0): r²SCAN, HSE06 and DD-RSH-CAM put it 100%, 100% and 92% of the way up their gaps, and differ by 8% of the gap. In r²SCAN and HSE06 it is taken as shallow, with a hydrogen-like model's depth. These results aren't independent: the hybrids start from r²SCAN's structures and spins, or from each other's, and try no other charge, and r²SCAN takes HSE06's band edges.", "formation_energy_from_the_elements_in_mid_gap": {"about": "The guest comes from its element at 0 K, and any atom that it replaces returns to its own, so no compound limits their chemical potentials. The Fermi level is in the middle of HSE06's gap, and each method has its own lowest charge there. The elements have r²SCAN's structures and magnetic orders in each method, but for weak moments and moves worth under 0.05 eV, and any change that r²SCAN found in a larger supercell is added in each. Unless it's noted otherwise, the r²SCAN and rev-vdW-DF2 values are VASP's, shifted by our DFT code's difference from it on single points in r²SCAN. The HSE06 value comes from the same code and supercells as its levels, with no dispersion forces. The rev-vdW-DF2 value comes from single points in VASP on r²SCAN's structures and spins, at each charge within 0.5 eV of the lowest in r²SCAN. HSE06's and rev-vdW-DF2's formation energies haven't been checked against measurements.", "r²SCAN": {"program": "VASP, shifted towards our DFT code", "charge": 1, "energy_eV": -0.39}, "HSE06": {"program": "our DFT code", "charge": 1, "energy_eV": -0.51, "by_charge_with_fermi_level_at_valence_band_top_eV": {"+1": -2.17}}, "rev-vdW-DF2": {"program": "VASP, shifted towards our DFT code", "charge": 1, "energy_eV": -0.27}, "agreement": {"on_the_sign": "they agree", "spread_eV": 0.24, "spread_as_percent_of_the_mean_size": 62}}, "explaining_quantities": {"about": "These are for the first supercell, and the charges that came out stable, except those whose energy is only an estimate. Each functional relaxes from the last one's structure, and stops once it's predicted to gain under 8 meV more (16 in r²SCAN, after its first step), so distances may be a few hundredths of an Å off its own minimum, or still the last one's. One k-point can split bonds that should be equal, by as much as 6% for a soft centre in a narrow gap, and so a splitting of that size doesn't show a real distortion. A guest's move off its site may be false too. Orbitals are Kohn–Sham ones at the supercell's one k-point, which misses the band edges, and count from that functional's own valence-band top with no correction for the cell's charge, so they aren't transition levels. The nearest atoms needn't all be bonded.", "host_band_edges_on_r²SCAN's_structure_with_the_mean_potentials_aligned": {"r²SCAN": {"valence_band_top_eV": 0.0, "conduction_band_bottom_eV": 2.24}, "HSE06": {"valence_band_top_eV": -0.7, "conduction_band_bottom_eV": 2.63}}, "r²SCAN": {"moments_and_shares": "within VASP's atomic spheres", "by_charge": {"+1": {"nearest_atoms_Å": {"O": [0.97, 1.94, 2.1], "Ti": [2.2]}, "largest_move_of_a_host_atom_Å": 0.3, "the_cell's_moment_μB": 0, "highest_filled_orbital": {"eV": -0.24, "percent_on_the_guest": 0}, "lowest_empty_orbital": {"eV": 2.62, "percent_on_the_guest": 0}}}}, "HSE06": {"moments_and_shares": "Hirshfeld's and Voronoi's, in our DFT code", "by_charge": {"+1": {"nearest_atoms_Å": {"O": [0.96, 1.99, 2.13], "Ti": [2.23]}, "largest_move_of_a_host_atom_Å": 0.25, "the_cell's_moment_μB": 0, "highest_filled_orbital": {"eV": -0.22, "percent_on_the_guest": 0}, "lowest_empty_orbital": {"eV": 3.78, "percent_on_the_guest": 0}}}}, "DD-RSH-CAM": {"moments_and_shares": "Hirshfeld's and Voronoi's, in our DFT code", "by_charge": {"+1": {"nearest_atoms_Å": {"O": [0.96, 2.02, 2.14], "Ti": [2.24]}, "largest_move_of_a_host_atom_Å": 0.2, "the_cell's_moment_μB": 0, "highest_filled_orbital": {"eV": -0.21, "percent_on_the_guest": 0}, "lowest_empty_orbital": {"eV": 4.73, "percent_on_the_guest": 0}}, "0": {"nearest_atoms_Å": {"O": [0.95, 2.03, 2.05], "Ti": [2.24]}, "largest_move_of_a_host_atom_Å": 0.26, "the_cell's_moment_μB": 1, "moment_on_the_guest_μB": 0.0, "highest_filled_orbital": {"eV": 2.24, "percent_on_the_guest": 0}, "lowest_empty_orbital": {"eV": 4.67, "percent_on_the_guest": 0}}}}}, "structure": {"host": {"relaxed_in": "r²SCAN", "relaxed_by": "our DFT code", "cell": {"a": 3.907}, "sites": [["Sr", "1a", 0, 0, 0], ["Ti", "1b", 0.5, 0.5, 0.5], ["O", "3c", 0, 0.5, 0.5]], "starting_structure": "a measured one from the Crystallography Open Database"}, "defect_in_r²SCAN": {"supercell_vectors_Å": [[3.907, 7.813, 3.907], [3.907, 3.907, -7.813], [-3.907, 7.813, -3.907]], "the_16_nearest_atoms_from_the_guest_by_charge_Å": {"+1": [["O", -0.08, 0.97, -0.01], ["O", 1.57, -1.14, -0.01], ["O", -1.76, -1.14, 0.01], ["Ti", 2.04, 0.82, 0.02], ["Ti", -2.18, 0.79, 0.01], ["Sr", -0.11, -1.23, -2.07], ["Sr", -0.08, -1.22, 2.09], ["O", 1.87, 0.78, 1.95], ["O", 1.91, 0.79, -1.94], ["O", -2.05, 0.79, 1.95], ["O", -2.07, 0.77, -1.95], ["O", -0.08, -3.33, 0.02], ["Sr", -0.07, 2.73, 1.97], ["Sr", -0.09, 2.74, -1.96], ["O", 2.03, 2.72, 0.01], ["O", -2.18, 2.71, -0.02]]}}}, "notes": {"on all the methods": ["The perfect crystal gains by a distortion that a defect or a carrier set off in another calculation, so it is probably unstable at 0 K. These numbers count from the undistorted form, and a state whose cell has taken up that distortion comes out too low.", "Charges from +1 to −1 were calculated, in a supercell of 60 atoms whose images lie 9.6 Å apart. There, at one mean-value k-point, away from Γ, VASP relaxed 24 defect structures with PBEsol, and then, with r²SCAN, the best at each charge that the defect held. A relaxation stops, often at its first step in the second functional, once it is predicted to gain under 4 meV more in the first or 8 meV in the second (16 after its first step), and that gain is counted. One that runs out of steps may have up to 50 meV left. The size correction (after Kumagai and Oba) uses a static permittivity taken as over 200. In our DFT code's perturbation theory with r²SCAN a polar vibration is imaginary, at 91i cm⁻¹, so the crystal has no static permittivity of its own, and that vibration is taken as real and very soft. Of the structures in PBEsol, 12 began from random places, at a charge of +1. Where PBEsol left other forms near the best there, the lowest few were relaxed in r²SCAN too. Last, two in PBEsol began from the best structure of a nearby charge. That stage found no clearly lower state that is counted.", "Only its likeliest places and some random ones were calculated, so a lower one may have been missed.", "Only the nearest neighbours are listed, so longer bonds may be left out.", "Every value leaves out spin–orbit coupling, which in r²SCAN narrows the host's gap by 0.02 eV (1%).", "The host was relaxed with its symmetry kept. On a coarser k-mesh that both codes took, VASP's gap with the supercell's PAW files differs from our DFT code's in HSE06 by −0.077 eV (−2.3%), and in DD-RSH-CAM by −0.089 eV (−2.1%). The conduction-band bottom is set by our DFT code's gap, so depths below it from VASP's cells would change by as much against VASP's own.", "DD-RSH-CAM's share of exact exchange comes from the electronic permittivity in r²SCAN, and wasn't made self-consistent. Fitted to the screening in the random-phase approximation on r²SCAN's bands, its inverse range is 1.43 Å⁻¹.", "The search can still miss a lower structure. In 91 settled defects of a random sample, twelve further random starting structures at each charge that they held lowered the least energy at some Fermi level by over 0.1 eV in 11, in r²SCAN's first supercell. The median of those falls was 0.4 eV (17% of the gap), and the largest 1.9 eV. Counting unstable charges too, 27 of 424 states fell by over 0.1 eV. This record's values include no such further random structures.", "To scale any error here, 0.1 eV is 3% of this crystal's gap in HSE06. The tests and other runs of ours that the methods' notes cite mostly used earlier builds of the programs."], "on r²SCAN": ["Aligned by the mean electrostatic potential, HSE06's valence-band top lies 0.70 eV below r²SCAN's, and its conduction-band bottom 0.39 eV above r²SCAN's, whose gap is 2.24 eV with the supercell's settings. Unless it is said below, a deep level stays put while those edges move, so its depth changes by that edge's shift.", "With r²SCAN, VASP also relaxed the states that are stable or nearly so in a larger supercell, of 130 atoms whose images lie 12.4 Å apart, and corrected them likewise. That changed their energies by −0.07 eV at +1. The results include those changes, while the structures are the first cell's. Any other charge takes the change of the nearest one that was repeated. Counting from the valence-band top, the first cell alone gave (+1/0) shallow, under 0.01 eV from the conduction-band bottom by a hydrogen-like model.", "The level (+1/0) is shallow: no deeper state of its electron was found by a search that began in PBEsol, and a hydrogen-like model with a calculated band mass of 0.89 free-electron masses binds it by under 0.01 eV.", "At a charge of +1, it has 1 O at 0.97 Å.", "With the Fermi level at the valence-band top, the formation energy is 6.19 eV at a charge of −1. By these runs that charge is never stable, and in a larger cell the defect may not keep it.", "H₂ is taken as no richer than at 1000 K and 1 bar, and all else is at 0 K. With the Fermi level less than 1.34 eV above the valence-band top its energy is below zero, so it would form until it had pushed the Fermi level back.", "In such a compound of Ti, HSE06's gap may be too wide as well as too narrow, and the levels' depths err with it. The edges' error also passes into the formation energies of charged states, and of those with a shallow or localised carrier.", "The chemical potentials rest on energies at 0 K in r²SCAN, by our DFT code, of the elements, the host and any competing phases, each relaxed within its symmetry and searched for lower magnetic states in small cells. Those phases were picked from lists of known and predicted crystals by earlier calculations and learned potentials' estimates, so one may have been missed. Unmeasured cells that seem to be only the host with a little of the guest weren't counted."], "on HSE06": ["Our DFT code then relaxed the perfect cell and three of the defect's structures in HSE06, on the same lattice. The perfect cell's atoms hardly moved. The valence-band top is the perfect cell's highest level, moved by HSE06's step from its k-point to the true top, and the gap of 3.3 eV is HSE06's by our DFT code.", "At each structure's end our DFT code searched for a lower electronic state, with the net spin free. The atoms were held in that search, so it can miss a state that is lower only once they have moved. For the states that count it found none more than 0.03 eV lower.", "With r²SCAN, VASP also relaxed the states that are stable or nearly so in a larger supercell, of 130 atoms whose images lie 12.4 Å apart, and corrected them likewise. That changed their energies by −0.07 eV at +1. HSE06 wasn't run in that cell, and its energies at those charges are given the same changes. Any other charge takes the change of the nearest one that was repeated.", "As the Fermi level rises through the gap, the defect's charge goes from +1 to 0. (+1/0) is shallow: no deeper state of its electron was found, and a hydrogen-like model with a calculated band mass of 0.89 free-electron masses binds it by under 0.01 eV. No negative state was found to be stable in the gap (though the crossing (+1/−1) lies only 0.50 eV inside the conduction band).", "Counting from the valence-band top, the study from r²SCAN's energies, in the same gap, has (+1/0) shallow, under 0.01 eV from the conduction-band bottom by a hydrogen-like model.", "At a charge of +1, it has 1 O at 0.96 Å.", "In HSE06 some of the charge is in a band at a charge of 0, so that state is left out.", "The defect's own relaxation in HSE06 gained 0.04 eV at +1 and 0.04 eV at −1.", "From H₂ gas at 1000 K and 1 bar, whatever else that would form, H⁺ costs −1.46 eV with the Fermi level at the valence-band top.", "These further numbers aren't settled. A state at a charge of 0 isn't counted, since some of the charge is in a band. If it is counted, then by HSE06's own states, at +1, 0 and −1, (+1/0) lies 0.26 eV inside the conduction band. The energy of so spread an electron depends on the cell. At its one k-point, the perfect crystal's lowest empty level lies 0.43 eV above the conduction-band bottom, and the electron gains up to 0.18 eV by exchange with itself.", "A shallow level's depth isn't the hybrid's own, since the model takes the mass and permittivity that the study in r²SCAN used. In such a compound of Ti, HSE06's gap may be too wide as well as too narrow, and the levels' depths err with it."], "on DD-RSH-CAM": ["Our DFT code then relaxed the perfect cell and three of the defect's structures in DD-RSH-CAM, on the same lattice. The perfect cell's atoms hardly moved. The valence-band top is the perfect cell's highest level, moved by DD-RSH-CAM's step from its k-point to the true top, and the gap of 4.3 eV is DD-RSH-CAM's by our DFT code. DD-RSH-CAM's share of exact exchange falls from 100% at short range to 18% at long range, which is the inverse of the crystal's electronic permittivity, and is half way between at 0.3 Å. Where a band edge is made of d levels whose shell isn't full, DD-RSH-CAM's gap can be far too wide: by 1 to 3 eV in the monoxides from MnO to NiO (Liu et al., 2020, J. Phys.: Condens. Matter 32, 015502). In our tests it is 0.7 eV too wide in TiO₂, whose shell is empty, and in LiCoO₂, whose cobalt has no moment, it is 6.5 eV where HSE06 gives 4.2.", "At each structure's end our DFT code searched for a lower electronic state, with the net spin free. The atoms were held in that search, so it can miss a state that is lower only once they have moved. For the states that count it found none more than 0.03 eV lower.", "With r²SCAN, VASP also relaxed the states that are stable or nearly so in a larger supercell, of 130 atoms whose images lie 12.4 Å apart, and corrected them likewise. That changed their energies by −0.07 eV at +1. DD-RSH-CAM wasn't run in that cell, and its energies at those charges are given the same changes. Any other charge takes the change of the nearest one that was repeated.", "As the Fermi level rises through the gap, the defect's charge goes from +1 to 0. (+1/0) lies 3.93 eV above the valence-band top and 0.33 eV below the conduction-band bottom. No negative state was found to be stable in the gap.", "Counting from the valence-band top, the study from r²SCAN's energies, in HSE06's gap of 3.3 eV, has (+1/0) shallow, under 0.01 eV from the conduction-band bottom by a hydrogen-like model.", "At a charge of +1, it has 1 O at 0.96 Å. At a charge of 0, with one unpaired electron and 78% of the atoms' spin on one Ti, it has 1 O at 0.95 Å.", "At a charge of −1 it can rearrange, but the best such structure that was found misses being stable by 0.68 eV where it comes nearest: it has 1 Ti at 1.64 Å, 2 O at 1.98 Å and 2 Sr at 2.31 Å.", "The defect's own relaxation in DD-RSH-CAM gained 0.10 eV at +1, 0.50 eV at 0 and 0.08 eV at −1.", "From H₂ gas at 1000 K and 1 bar, whatever else that would form, H⁺ costs −2.08 eV with the Fermi level at the valence-band top.", "At a charge of 0 the defect can capture a hole from the valence-band top, which frees 3.93 eV. The atoms then move, by 1.4 amu^½ Å in mass-weighted distance, and give 0.73 eV to phonons, so the emission peaks at 3.20 eV. Of that relaxation, 0.11 eV is the correction for the cell's size, mostly for the ions' polarisation beyond it. The motion and its forces are only those within the cell. By the forces that set off that motion, the phonons' mean energy is 95 meV, and so the Huang–Rhys factor is 7.8. That makes the band 0.62 eV wide at half its height in the cold, and 0.64 eV at 300 K. The two states' parabolas cross 3.5 eV up, which is the classical barrier to capture without light. Any error in DD-RSH-CAM's gap passes into these energies. Stiff modes rule the phonons' mean energy, so the Huang–Rhys factor is a lower bound. This hybrid's light, as it's calculated here, wasn't checked against measurement."]}, "run_times": ["HSE06 single point, with a search for lower states, in our DFT code (60 atoms): 207 s on 8 vCPUs (AMD EPYC).", "HSE06 relaxation, with a search for lower states, in our DFT code, 4 runs (60 to 61 atoms): 86 to 1,103 s each on 8 vCPUs (AMD EPYC).", "HSE06 band edges of the host in our DFT code (5 atoms): 6 s on 16 vCPUs (AMD EPYC).", "DD-RSH-CAM single point, with a search for lower states, in our DFT code, 2 runs (60 to 61 atoms): 167 to 386 s each on 8 vCPUs (AMD EPYC, Intel Xeon).", "DD-RSH-CAM relaxation, with a search for lower states, in our DFT code, 5 runs (60 to 61 atoms): 120 to 5,070 s each on 8 vCPUs (AMD EPYC, Intel Xeon).", "DD-RSH-CAM band edges of the host in our DFT code (5 atoms): 7 s on 16 vCPUs (AMD EPYC).", "HSE06 single point of a reference in our DFT code (2 atoms): 5 s on 8 vCPUs (AMD EPYC).", "DD-RSH-CAM single point of a reference in our DFT code (2 atoms): 15 s on 8 vCPUs (Intel Xeon).", "r²SCAN single point, with a search for lower states, in our DFT code, 2 runs (60 to 61 atoms): 30 to 43 s each on 8 vCPUs (AMD EPYC).", "r²SCAN single point of a reference in our DFT code (2 atoms): 4 s on 8 vCPUs (AMD EPYC)."]}